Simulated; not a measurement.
{"formula": "Ba2TmCu3O7", "space_group": "Pmmm", "property": "electric field gradients and quadrupole couplings", "method": {"name": "r²SCAN", "program": "our DFT code", "known_error": "In our tests on 74 crystals, none a known magnet or with a U, 83 quadrupole couplings lay typically 10% from the measured ones, but small ones can be far off, and in four salts with nearly degenerate d orbitals Fe's Mössbauer splittings were mostly 1.6 to 3 times too large."}, "notes": ["The gradients are for atoms at rest. Vzz is the tensor's principal value of largest size. A coupling is the size of eQVzz/h, for the isotope's tabulated quadrupole moment Q (Stone, IAEA, INDC(NDS)-0833, 2021). A site's number counts its element's sites in the structure's order.", "The gradients are those of the magnetic state, whose order, uneven filling of the orbitals or slight distortion can give a site a gradient or an asymmetry that the structure's symmetry forbids. Where it makes a site's atoms differ, the largest is given. An NQR line leaves out the hyperfine field of that order, which would split it.", "In our tests on five metals of lanthanides with 4f in the core, each relaxed in both codes, our DFT code's and VASP's gradients at atoms other than the lanthanide and Pt differed by up to a quarter, and small ones and their asymmetries by more.", "Any hyperfine field from the 4f moments of Tm is left out.", "The remaining notes are on the crystal's structure and ground state.", "Tm is calculated as trivalent, with its 4f electrons held in the core, so their moment and levels are left out. Its PAW file is pslibrary's, regenerated with an added f projector that was set by agreement with VASP.", "Without a U, r²SCAN can turn an insulating oxide or halide with moments into a metal.", "r²SCAN can give a metal moments that are too large, or that the real one lacks, and can choose the wrong order."], "caution": "Some of these results are doubtful; see the notes after them.", "values": {"sites": {"Ba": {"Vzz_1e21_V_per_m2": 11.0, "asymmetry": 0.88, "isotope": "137Ba", "quadrupole_coupling_size_MHz": 62.9, "highest_NQR_line_MHz": 35.3}, "Tm": {"Vzz_1e21_V_per_m2": null}, "Cu1": {"Vzz_1e21_V_per_m2": 6.63, "asymmetry": 0.68, "Vzz_axis": "along b (towards a neighbouring O)", "isotope": "63Cu", "quadrupole_coupling_size_MHz": 35.3, "highest_NQR_line_MHz": 19.0}, "Cu2": {"Vzz_1e21_V_per_m2": -7.76, "asymmetry": 0.02, "Vzz_axis": "along c", "isotope": "63Cu", "quadrupole_coupling_size_MHz": 41.3, "highest_NQR_line_MHz": 20.6}, "O1": {"Vzz_1e21_V_per_m2": 18.6, "asymmetry": 0.42, "isotope": "17O", "quadrupole_coupling_size_MHz": 11.5, "highest_NQR_line_MHz": 3.35}, "O2": {"Vzz_1e21_V_per_m2": 11.6, "asymmetry": 0.2, "isotope": "17O", "quadrupole_coupling_size_MHz": 7.17, "highest_NQR_line_MHz": 2.13}, "O3": {"Vzz_1e21_V_per_m2": 11.7, "asymmetry": 0.18, "isotope": "17O", "quadrupole_coupling_size_MHz": 7.26, "highest_NQR_line_MHz": 2.16}, "O4": {"Vzz_1e21_V_per_m2": 12.9, "asymmetry": 0.29, "isotope": "17O", "quadrupole_coupling_size_MHz": 7.99, "highest_NQR_line_MHz": 2.36}}}, "structure": {"cell": {"a": 3.798, "b": 3.854, "c": 11.609}, "sites": [["Ba", "2q", 0, 0, 0.3169], ["Tm", "1a", 0, 0, 0], ["Cu", "1h", 0.5, 0.5, 0.5], ["Cu", "2t", 0.5, 0.5, 0.1425], ["O", "1d", 0.5, 0, 0.5], ["O", "2r", 0, 0.5, 0.1187], ["O", "2s", 0.5, 0, 0.1193], ["O", "2t", 0.5, 0.5, 0.3405]], "relaxed_in": "r²SCAN", "starting_structure": "a calculated one from the Materials Project"}, "ground_state": {"method": "r²SCAN", "program": "our DFT code", "energy_above_hull_meV_per_atom": 14, "magnetic_order_without_4f_moments": "antiferromagnetic"}, "notes_on_the_results": {"notes": ["In 10²¹ V/m², Vzz comes out as +3.28 (asymmetry 0.49) at Tm. That isn't given as a value, since the 4f electrons are frozen as a round shell, which leaves out their own gradient.", "By Löwdin's projections, Cu1's d orbitals hold 9.26 electrons, and dxy + dx²−y² − (dxz + dyz)/2 − dz² is +0.23, with z along the axis of Vzz; Cu2's d orbitals hold 9.30 electrons, and dxy + dx²−y² − (dxz + dyz)/2 − dz² is −0.47, with z along the axis of Vzz. These counts move charge from anions to cations, so they compare only between sites with like neighbours, and to about 0.03 electron. A positive imbalance makes Vzz more positive, but uneven p orbitals, which aren't counted, often outweigh it.", "At Ba, O1, O2, O3 and O4, a coarser mesh of k-points may change the gradient by up to a quarter, or by 0.04 × 10²¹ V/m² where it is small.", "Where the asymmetry is near 1, Vzz's sign and axis say little."]}, "run_times": {"this_property": ["Our DFT code, r²SCAN single point with electric field gradients, 2 runs (26 atoms, spin-polarised): 58 s (189 k-points) and 2.1 min (384 k-points) on 16 vCPUs (AMD EPYC).", "Our DFT code, r²SCAN single point (26 atoms, 243 k-points, spin-polarised): 63 s on 16 vCPUs (AMD EPYC).", "Together these used 66 vCPU-minutes."]}}